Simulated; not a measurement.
{"formula": "Rb2Cd(SeO3)2", "space_group": "R-3m", "property": "band gap", "method": {"name": "HSE06, without phonons or spin–orbit coupling, but for the values that name the coupling", "program": "dft"}, "notes": ["HSE06's band edges were sought on its k-mesh, at points where the ground state's bands lie at or near their edges, and where its own levels pointed to a narrower gap. So a place that symmetry doesn't fix is usually taken from those bands, and is only rough.", "Coordinates of k are in the reciprocal axes of the conventional cell."], "structure": {"cell": {"a": 5.756, "c": 19.718}, "sites": [["Rb", "6c", 0, 0, 0.1968], ["Cd", "3a", 0, 0, 0], ["Se", "6c", 0, 0, 0.3732], ["O", "18h", 0.1546, 0.8454, 0.5903]], "relaxed_in": "r²SCAN", "starting_structure": "a measured one from the Crystallography Open Database"}, "values": {"band_gap_eV": 5.44, "gap_type": "indirect", "valence_top_at": "near k = (0.33, 0.35, 0.26)", "conduction_bottom_at": "Γ", "least_direct_gap_eV": 5.78, "least_direct_gap_at": "near k = (0.31, 0.31, 0)", "band_gap_with_spin_orbit_eV": 5.44}, "measured": ["Measured: band gap 4.75 eV (powder, UV-vis diffuse reflectance)."], "ground_state": {"method": "r²SCAN", "program": "dft", "energy_above_hull_meV_per_atom": 0, "band_gap_eV": 4.46, "magnetic_order": "none"}, "notes_on_the_results": {"notes": ["Spin–orbit coupling doesn't change the gap in r²SCAN on this structure, and so is taken not to change HSE06's."], "on_the_method": {"known_error": "In our tests on crystals other than halides to which it gave 4 to 6 eV, HSE06 missed 14 measured band gaps by 0.4 eV on average, nearly always too narrow, and 28 edges of absorption by as much, either way."}}, "run_times": {"this_property": ["HSE06 single point with band energies (11 atoms, 36 k-points, bands at 5 k-points): 16 s on 16 vCPUs (AMD EPYC).", "r²SCAN+SOC single point with band energies (11 atoms, 4×4×4 k-mesh, with a search for the band edges over many further k-points): 7 s on 16 vCPUs (AMD EPYC).", "Together these used 6.1 vCPU-minutes.", "Of these, the runs added for a study of the band edges with spin–orbit coupling (methods run: r²SCAN+SOC) used 1.9 vCPU-minutes.", "A calculation may also rest on runs that weren't added for it."]}}